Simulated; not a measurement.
{"step": "cyclo[C(CHCH2)CHCHCHCHCH]* → cyclo[C(CHCH)CHCHCHCHCH]* + H*", "face": "Mo(111)", "about": "Part of a network of reactions for the thermal atomic layer deposition of Mo on itself. The slab was cut from the crystal at rev-vdW-DF2's lattice (a = 3.149 Å), and is 9.7 Å thick, with its lowest 50% of atoms held. In rev-vdW-DF2 its surface energy is 8% above that of the lowest face that was tried, (110). In rev-vdW-DF2's tests of this slab with Cl, CO and an adatom, a finer k-mesh than the energies' moved an energy of adsorption by up to 0.03 eV (1.5%), a wider cell (where the site was the same) by 0.010 eV (0.6%), and more held layers by 0.06 eV (3.7%), where the percentages are of those energies' mean size.", "method": "Plane-wave PAW DFT in our DFT code. rev-vdW-DF2 made the structures and vibrations, from starts that learned potentials proposed, and r²SCAN+rVV10, optB88-vdW and RPBE are single points on those structures. optB88-vdW is close kin to rev-vdW-DF2, so their agreement shows little, and RPBE has no dispersion, so it binds large fragments too weakly. A star marks what is adsorbed. Each fragment is alone in its cell on a clean face, where a film that grows is crowded and rough. Energies are electronic, with no zero-point energy unless they say so. The slab is Mo84, with its lowest 42 atoms held, in a cell of 1.20 nm² by 25 Å, with a dipole correction. Its k-mesh is 2×2 shifted for structures and 3×3 shifted for energies, which are extrapolated from a Gaussian smearing of 0.2 eV. Each energy had a search for lower electronic states. rev-vdW-DF2's also tested for a magnet, and the other methods have spin only where it found one. Wavenumbers are with the slab held still, so by the reduced mass the stretch of a bond to one of its atoms is too low, by up to about half where that atom is much the lighter. Reactants and products are each at their lowest found, and apart, from runs that aren't among those timed here. Free molecules and solids were relaxed in rev-vdW-DF2 too, in cells and meshes of their own, and each method has one cutoff for them and the slab. Atoms count as bonded within 1.22 times the sum of their covalent radii plus 0.1 Å, and hollows of different stacking aren't told apart.", "search": "The learned potential PET-MAD began 18 scans and 40 guesses with the bonds half made, and refined the lowest, which it also tried at 24 other places. Another learned potential climbed from 32 copies of the lowest tops. DFT tried 3 of the lowest paths, and a lower one may exist. Moves between sites and conformers are taken to be faster than the step. One calculator jumped between all these structures, which is the likely cause of any warning on its trajectory's energy.", "known_errors": ["Against 15 barriers of small molecules on Ru, Rh, Ir and NiAl, derived from measurements (three are those of functionals that match molecular beams, one of them RPBE), the mean absolute error was 0.41 eV (46% of the mean size) in rev-vdW-DF2, 0.50 (55%) in r²SCAN+rVV10, 0.35 (39%) in optB88-vdW and 0.16 (18%) in RPBE. On average rev-vdW-DF2 put the 7 from the gas 0.56 eV (77%) too low, the 5 splittings on the surface 0.29 eV (31%) too low and the 3 recombinations 0.28 eV (22%) too high. In rev-vdW-DF2, 29 differences between them of over 0.2 eV (0.87 on average) were 58% off, and 86% had the right sign. So rev-vdW-DF2 missed our pass mark (0.2 eV and 25%, with differences under 50% off and 85% right in sign). RPBE met it. Trends between faces are barely tested. No measured case had a halogen, a precursor or a large ligand, or was on Mo or a silicide.", "A random 162 steps were searched again on PET-MAD alone, about three times as hard and from another seed. In rev-vdW-DF2 its top was over 0.1 eV lower (about 14% of a typical barrier) in 24, and that much higher in 11. Only 10 of the lower ones were converged saddles that lead to the products, and those were at most 0.5 eV lower.", "As a test of the program alone, VASP made r²SCAN+rVV10 single points on the same structures for 1099 steps of smaller fragments without spin. Its barriers differed from our DFT code's by a mean 0.004 eV (0.6% of their mean size), and by at most 0.03."], "outcome": "The top is a saddle that was converged on DFT's forces, with a negative curvature along its mode. DFT relaxations from its two sides gave the structures before and after it. Those could stop at 0.05 eV/Å, so either may be a shelf and no true minimum.", "top_above_the_reactants_eV": {"rev-vdW-DF2": 0.79, "r²SCAN+rVV10": 0.87, "optB88-vdW": 0.84, "RPBE": 0.86, "range": "0.08 eV, 10% of their mean size (0.08 eV without RPBE)"}, "top_above_the_free_molecule_eV": {"rev-vdW-DF2": -2.37, "r²SCAN+rVV10": -2.76, "optB88-vdW": -2.12, "RPBE": -0.27, "range": "2.49 eV, 132% of their mean size (0.64 eV without RPBE)", "signs": "agree"}, "reaction_energy_eV": {"rev-vdW-DF2": -0.03, "r²SCAN+rVV10": -0.07, "optB88-vdW": 0.05, "RPBE": 0.09, "range": "0.16 eV, of values near zero (0.12 eV without RPBE)", "signs": "differ"}, "rates": {"about": "By transition-state theory, at kT/h over the highest in free energy of the top and the two sides, with no tunnelling, diffusion or count of equivalent paths. Where two fragments meet, a constant is per site, and is to be multiplied by both coverages. The adsorbate's atoms vibrate harmonically on a rigid slab, with imaginary modes and those under 50 cm⁻¹ raised to that, which understates the entropy of what is loosely bound.", "°C": [200, 300, 400], "forward": {"rev-vdW-DF2_zero_point_change_to_the_top_eV": -0.14, "rev-vdW-DF2_prefactor_over_the_top_at_300_°C_per_s": "2.8e+12", "log10_rate_constant_per_s": {"rev-vdW-DF2": [5.5, 6.8, 7.7], "r²SCAN+rVV10": [4.6, 6.0, 7.0], "optB88-vdW": [5.0, 6.3, 7.3], "RPBE": [4.8, 6.1, 7.1], "range": [0.9, 0.8, 0.7], "range_without_RPBE": [0.9, 0.8, 0.7]}}, "backward": {"rev-vdW-DF2_zero_point_change_to_the_top_eV": 0.02, "rev-vdW-DF2_prefactor_over_the_top_at_300_°C_per_s": "6.6e+12", "log10_rate_constant_per_s": {"rev-vdW-DF2": [3.9, 5.5, 6.6], "r²SCAN+rVV10": [2.6, 4.4, 5.7], "optB88-vdW": [4.2, 5.7, 6.8], "RPBE": [4.4, 5.9, 6.9], "range": [1.8, 1.5, 1.2], "range_without_RPBE": [1.6, 1.3, 1.1]}}, "from_the_gas": {"about": "Of an ideal gas that is trapped at every collision, and then either leaves or takes this step, on 15 sites a nm².", "collisions_per_site_and_s_at_10_Pa": [7900.0, 7200.0, 6600.0], "log10_chance_per_collision": {"rev-vdW-DF2": [0.0, 0.0, 0.0], "r²SCAN+rVV10": [0.0, 0.0, 0.0], "optB88-vdW": [0.0, 0.0, 0.0], "RPBE": [-1.6, -2.4, -3.0], "range": [1.6, 2.4, 3.0], "range_without_RPBE": [0.0, 0.0, 0.0]}}}, "in_rev-vdW-DF2": {"apart": {"cyclo[C(CHCH2)CHCHCHCHCH]*": "C to 2 Mo (×3); C to 1 Mo (×4)", "cyclo[C(CHCH)CHCHCHCHCH]*": "C to 2 Mo (×5); C to 1 Mo (×3); H to 1 Mo", "H*": "H to 2 Mo"}, "along_the_path": {"before": {"eV_against_the_top_on_the_structures_mesh": -0.61, "parting_C1–H2_Å": 1.1, "bonded": "C to 2 Mo (×3); C to 1 Mo (×5)"}, "top": {"eV_against_the_top_on_the_structures_mesh": 0.0, "parting_C1–H2_Å": 1.59, "bonded": "C to 2 Mo (×3); H to 2 Mo; C to 1 Mo (×5)"}, "after": {"eV_against_the_top_on_the_structures_mesh": -0.26, "parting_C1–H2_Å": 2.41, "bonded": "C to 2 Mo (×4); H to 2 Mo; C to 1 Mo (×4)"}}, "at_the_top": {"bonds_to_the_slab_Å": {"C1–Mo(s)": [2.18, 2.32], "H2–Mo(s)": [1.84, 2.06], "C4–Mo(s)": [2.32], "C6–Mo(s)": [2.51], "C7–Mo(s)": [2.33, 2.44], "C9–Mo(s)": [2.3, 2.54], "C11–Mo(s)": [2.56], "C13–Mo(s)": [2.25], "C15–Mo(s)": [2.42]}, "own_bonds_Å": {"C1–C4": 1.48, "C4–C6": 1.45, "C6–C7": 1.45, "C7–C9": 1.48, "C9–C11": 1.46, "C11–C13": 1.41, "C6–C15": 1.45, "C13–C15": 1.44}, "bader_charge_e": -1.73, "bader_charges_e": {"C1": -0.46, "C4": -0.22, "C6": -0.04, "C7": -0.27, "C9": -0.25, "C11": -0.1, "C13": -0.17, "C15": -0.15}, "work_function_eV": {"clean": 4.27, "with_it": 3.84}, "d_band_centre_of_the_bonded_atoms_when_clean_eV": -0.12, "largest_move_of_a_slab_atom_Å": 0.15, "wavenumbers_cm-1": "799i 126 134 208 229 241 298 328 372 412 435 456 484 531 555 582 638 684 719 720 747 785 818 863 907 935 963 1007 1017 1053 1084 1103 1139 1233 1268 1284 1318 1357 1387 1442 1474 2696 2895 2905 2919 3047 3069 3089", "structure_Å": "C1 0.00 0.00 1.51; H2 -1.50 -0.11 0.99; H3 -0.49 0.54 2.34; C4 0.30 -1.43 1.77; H5 -0.44 -1.99 2.37; C6 1.64 -1.99 1.82; C7 1.77 -3.42 1.69; H8 0.95 -4.07 2.04; C9 3.10 -4.06 1.62; H10 3.13 -5.10 2.05; C11 4.24 -3.22 2.00; H12 5.19 -3.71 2.20; C13 4.06 -1.87 2.31; H14 4.88 -1.31 2.78; C15 2.84 -1.19 1.97; H16 2.70 -0.16 2.30; Mo(s) -0.72 -0.58 -0.61; Mo(s) 0.97 1.34 0.10; Mo(s) -3.32 -0.10 0.03; Mo(s) 0.16 -2.99 0.06; Mo(s) 2.66 -3.55 -0.58; Mo(s) 3.51 -6.02 0.06; Mo(s) 4.36 -1.50 0.12"}}, "notes": ["No barrier was sought between the gas and its adsorbed state."], "run_times": ["a search for a fragment's poses with the learned potential PET-MAD (100 atoms): 574 s on 16 vCPUs (AMD EPYC).", "a search for a step's saddles with the learned potential PET-MAD (100 atoms): 811 s on 16 vCPUs (Intel Xeon).", "rev-vdW-DF2 search for a saddle and its ends in our DFT code, with the learned potential PET-MAD choosing the steps (100 atoms): 1,232 s on 16 vCPUs (AMD EPYC).", "rev-vdW-DF2 relaxation of a slab in our DFT code (84 atoms): 71 s on 16 vCPUs (Intel Xeon).", "rev-vdW-DF2 single point on a slab in our DFT code, with a search for lower electronic states, 3 runs (84 to 100 atoms): 55 to 929 s each on 16 vCPUs (AMD EPYC, Intel Xeon).", "r²SCAN+rVV10 single point on a slab in our DFT code, with a search for lower electronic states, 2 runs (84 to 100 atoms): 183 to 341 s each on 16 vCPUs (AMD EPYC).", "optB88-vdW single point on a slab in our DFT code, with a search for lower electronic states, 2 runs (84 to 100 atoms): 81 to 132 s each on 16 vCPUs (Intel Xeon).", "RPBE single point on a slab in our DFT code, with a search for lower electronic states, 2 runs (84 to 100 atoms): 89 to 168 s each on 16 vCPUs (AMD EPYC, Intel Xeon).", "searches for saddles and their ends with a learned potential, and not DFT (100 atoms): 20 s on one shared H100.", "rev-vdW-DF2 force constants of an adsorbate by finite differences in our DFT code, 3 runs (100 atoms): 811 to 1,553 s each on 16 vCPUs (AMD EPYC, Intel Xeon)."]}